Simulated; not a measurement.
{"formula": "CrRhBr6", "space_group": "C2", "property": "magnetocrystalline anisotropy and orbital moments", "method": {"name": "r²SCAN with spin–orbit coupling, in the projected form, by second variation", "program": "dft", "known_error": "On insulators with first-row d³ or high-spin d⁵ ions in our tests, it missed the measured anisotropy by up to 0.35 meV per magnetic atom. On eight of those in the DFT code, second variation missed by up to 0.13 meV, which was half of that crystal's measured value, and gave the wrong sign for one with a tiny anisotropy. r²SCAN has no unique form for spins that can tilt. On 60 random magnets with small cells, in the DFT code but with older PAW data and coarser k-meshes, the spin–orbit part in its multicollinear form, which we trust less, differed from the projected form's by a median of 21%, and had the other sign for 6. In the projected form, second variation came within 10% of self-consistent runs for 56 of the 58 of those that had both."}, "notes": ["These values belong to the calculated collinear order, which may well not be the real one, and another order would have others.", "The anisotropy is for 0 K, and includes the dipolar energy. We haven't tested the orbital moments against measurements.", "An element's sites are numbered as they come in the structure.", "The remaining notes are on the crystal's structure and ground state.", "In our tests on five chlorides and bromides, the gap in r²SCAN with a U was up to 1.5 eV too narrow.", "r²SCAN+U+rVV10 can choose the wrong magnetic order, or give one to a crystal that really has none."], "caution": "Some of these results are doubtful; see the notes after them.", "values": {"anisotropy_constant_MJ_per_m3": 0.043, "anisotropy_energy_meV_per_magnetic_atom": 0.056, "easy_axis": "[0.30 0 1]", "hard_axis": "[1 0 0.02]", "direction_is_clear_of_the_known_error": false, "spin_magnetisation_T": 0.17, "orbital_moments_μB": {"spins along [0.30 0 1]": {"Cr": 0.015, "Rh": 0.003, "Br1": 0.002, "Br2": 0.002, "Br3": 0.003}, "spins along b": {"Cr": 0.013, "Rh": -0.002, "Br1": 0.002, "Br2": 0.003, "Br3": 0.001}}}, "structure": {"cell": {"a": 6.304, "b": 10.911, "c": 6.426, "beta": 108.17}, "sites": [["Cr", "2a", 0, 0, 0], ["Rh", "2a", 0, 0.6668, 0], ["Br", "4c", 0.2237, 0.8322, 0.2357], ["Br", "4c", 0.253, 0.0089, 0.7668], ["Br", "4c", 0.2494, 0.659, 0.767]], "relaxed_in": "r²SCAN+U+rVV10 (U = 1 eV on Cr)", "starting_structure": "a calculated one from the Open Quantum Materials Database"}, "ground_state": {"method": "r²SCAN+U+rVV10", "program": "dft", "energy_above_hull_meV_per_atom": 4, "magnetic_order": "ferromagnetic", "kind_of_order_is_decided_in_this_method": false}, "notes_on_the_results": {"notes": ["Spin–orbit coupling is added to the collinear state by second variation. In r²SCAN the spin moments within atomic spheres are Cr 2.82 μB. This calculation leaves out the U, so its moments and gap differ from the ground state's. Without spin–orbit coupling, and on a rough k-mesh, the gap is about 1.8 eV.", "The easiest direction comes out as [0.30 0 1]. Spins along b cost 0.056 meV per magnetic atom more, and along [1 0 0.02], the hardest, 0.063. The barrier between the first two is K = 0.043 MJ/m³, to within about 0.019 from the k-points and their smearing. In our tests on insulators semilocal functionals have missed by as much as this K, so which direction is easiest is in some doubt.", "In meV per magnetic atom, the energy along b less that along [0.30 0 1] is made of +0.058 from spin–orbit coupling in second variation and −0.002 from the dipolar fields between the atoms (without a sample's shape). Half the change in each element's spin–orbit energy is Cr +0.007, Rh +0.009, Br +0.045. That splits what two elements cause together equally between them, and would add up to the first part if second order were exact.", "Orbital moments are means over a site's atoms, projected on orthogonalised (Löwdin) atomic orbitals, in second variation, and positive where parallel to the atom's spin.", "The anisotropy field 2|K|/M would be 0.65 T and the hardness 1.39, but no field, magnetic hardness or energy product is given as a value where μ₀M is under 0.2 T.", "The dipolar part is summed over the spin density of the run without spin–orbit coupling. It leaves out each atom's field on itself, taking an atom to be all the points that lie nearest to it. With touching spheres as the atoms, it would be −0.001 meV per magnetic atom, in place of −0.002.", "In its projected form, r²SCAN sees the spin density only along the direction that is being tested, so a tilt of the spins away from that direction has no exchange field.", "The finest k-mesh has 360 points, with a smearing of 0.05 eV. The directions are compared by their free energies at that smearing. The PAW data and the cutoff, of 528 eV, are the defaults of the DFT code.", "The remaining notes are on the crystal's structure and ground state.", "The magnetic order is undecided, since the lowest states are too close to rank with confidence.", "The gap depends on the order: in r²SCAN+U+rVV10 and on the same k-points, another state, with opposed spins and no net moment, has a gap that is 0.13 eV wider."]}, "run_times": {"this_property": ["r²SCAN single point (8 atoms, 45 k-points, spin-polarised): 18 s on 4 vCPUs (Intel Xeon).", "NumPy and SciPy, dipolar sum over the spin density: 7 s on 4 vCPUs (Intel Xeon).", "r²SCAN single point with force-theorem magnetic anisotropy, continued from the converged state (8 atoms, 45 k-points, 360-point k-mesh for the non-self-consistent bands, spin-polarised): 2.0 min on 4 vCPUs (Intel Xeon).", "Together these used 9.8 vCPU-minutes."]}}